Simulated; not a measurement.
{"formula": "Ba3P2S8", "space_group": "P2_1/c", "property": "spin–orbit splittings at the band edges", "method": {"name": "r²SCAN with spin–orbit coupling", "program": "dft", "known_error": "In our tests on 11 semiconductors with no atom heavier than tellurium, r²SCAN's split-off energies were typically 5% under the measured ones (in Carrier and Wei, arXiv:cond-mat/0403409), while its gaps are usually too narrow, and its spin splittings have had only one test against measurement (Sakano et al., arXiv:1205.3005)."}, "notes": ["The bands, and so the gap, were made self-consistent with spin–orbit coupling, with no atom moved.", "The crystal has an inversion, which with time reversal keeps every level twofold, so no band's spins are split.", "The remaining notes are on the crystal's structure and ground state.", "The gap in r²SCAN+rVV10 is typically 20 to 30% too narrow, by our tests."], "structure": {"cell": {"a": 17.304, "b": 6.592, "c": 11.683, "beta": 90.25}, "sites": [["Ba", "4e", 0.0731, 0.009, 0.341], ["Ba", "4e", 0.2517, 0.0487, 0.0226], ["Ba", "4e", 0.427, 0.5121, 0.1698], ["P", "4e", 0.1398, 0.5357, 0.1613], ["P", "4e", 0.3607, 0.0181, 0.3291], ["S", "4e", 0.0791, 0.7261, 0.5939], ["S", "4e", 0.0918, 0.2263, 0.5969], ["S", "4e", 0.1188, 0.5341, 0.333], ["S", "4e", 0.2502, 0.5628, 0.1058], ["S", "4e", 0.2499, 0.1077, 0.3021], ["S", "4e", 0.3822, 0.7467, 0.4059], ["S", "4e", 0.4147, 0.0099, 0.1729], ["S", "4e", 0.415, 0.2365, 0.4246]], "relaxed_in": "r²SCAN+rVV10", "starting_structure": "a calculated one from the Materials Project"}, "values": {"r²SCAN_gap_without_the_coupling_eV": 2.55, "r²SCAN_gap_with_the_coupling_eV": 2.55, "valence_top_at": "Γ", "conduction_bottom_at": "Γ", "valence_spin_splitting_meV": 0, "valence_spin_splitting_coefficient_α_eV_Å": 0, "conduction_spin_splitting_meV": 0, "conduction_spin_splitting_coefficient_α_eV_Å": 0}, "ground_state": {"method": "r²SCAN+rVV10", "program": "dft", "energy_above_hull_meV_per_atom": 0, "magnetic_order": "none"}, "notes_on_the_results": {"notes": ["Without the coupling, neither edge is a threefold level that lies clear of the other bands, so no split-off energy is given."]}, "run_times": {"this_property": ["r²SCAN single point, 2 runs (52 atoms): 14 s (8 k-points) and 39 s (36 k-points) on 16 vCPUs (AMD EPYC).", "r²SCAN single point with band energies, 2 runs (52 atoms, 8 k-points): 17 s (bands at 5 k-points) and 42 s (bands at 28 k-points) on 16 vCPUs (AMD EPYC).", "r²SCAN+SOC single point with band energies (52 atoms, 8 k-points, with a search for the band edges over many further k-points): 89 s on 16 vCPUs (AMD EPYC).", "Together these used 54 vCPU-minutes."]}}